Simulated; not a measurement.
{"formula": "RuOsSb4", "space_group": "P2/m", "property": "Mössbauer parameters", "of": {"nucleus": "189Os"}, "method": {"name": "r²SCAN", "program": "dft", "known_error": "These runs use's own PAW data, which differ from the ground state's."}, "notes": ["The parameters are for atoms at rest. Velocities are for the γ ray of 36.2 keV. The coupling is eQVzz, for the ground level's tabulated quadrupole moment Q of +860 mb (Stone, IAEA, INDC(NDS)-0833, 2021).", "The isomer shift is against a source of ¹⁸⁹Ir, from the density at the nucleus by a straight line that is fitted to the measured shifts of 5 sites. So few sites, none of them in an alloy, make the known error itself unsure, and three of them are complex ions, which we calculated in salts of our own choice. We haven't compared this nucleus's calculated couplings with measured ones.", "Spin–orbit coupling is left out, which can move the gradients at and beside Os and Sb. In our tests it moved some heavy elements' by next to nothing, and Bi's in Bi₂Se₃ by over half."], "caution": "The crystal's structure or ground state is in some doubt; see the notes after the results.", "structure": {"cell": {"a": 5.972, "b": 3.229, "c": 6.719, "beta": 90.07}, "sites": [["Ru", "1a", 0, 0, 0], ["Os", "1h", 0.5, 0.5, 0.5], ["Sb", "2m", 0.1819, 0, 0.6416], ["Sb", "2n", 0.3174, 0.5, 0.1408]], "relaxed_in": "r²SCAN", "starting_structure": "a calculated one from the Open Quantum Materials Database"}, "values": {"sites": {"Os": {"isomer_shift_mm_per_s": 0.97, "quadrupole_coupling_mm_per_s": 24.71, "Vzz_1e21_V_per_m2": 34.7, "asymmetry": 0.64, "Vzz_axis": "along b"}}}, "ground_state": {"method": "r²SCAN", "program": "dft", "energy_above_hull_meV_per_atom": 0, "magnetic_order": "none"}, "notes_on_the_results": {"notes": ["By Löwdin's projections in the DFT code, Os's d orbitals hold 7.31 electrons, and dxy + dx²−y² − (dxz + dyz)/2 − dz² is +0.24, with z along the axis of Vzz. These counts move charge from anions to cations, so they compare only between sites with like neighbours, and to about 0.03 electron. A positive imbalance makes Vzz more positive, but uneven p orbitals, which aren't counted, often outweigh it.", "The remaining notes are on the crystal's structure and ground state.", "In r²SCAN, a gap as narrow as this crystal's is often half the real one, or less."]}, "run_times": {"this_property": ["r²SCAN single point with electric field gradients (6 atoms, 300 k-points): 16 s on 4 vCPUs (Intel Xeon).", "r²SCAN single point (6 atoms, 300 k-points): 16 s on 4 vCPUs (Intel Xeon).", "Together these used 2.1 vCPU-minutes."]}}